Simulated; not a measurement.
{"material": "amorphous SiO₂/largely crystalline HfO₂ with an oxide layer of 50% Ce and 50% Zr", "family": "dipole layers between amorphous silica and largely crystalline hafnia", "design": {"dopant": "Ce", "codopant": "Zr", "share": 50}, "added_cations_1e14_per_cm2": {"Ce": 3.63, "Zr": 3.63}, "method": "Learned potentials made this structure. NEP89 quenched the two films, and PET-MAD relaxed them, and then, with every mass set to 25 u, melted the middle of the stack at 5000 K, held it at 3200 K for 4.5 ps, cooled it to 1400 K in 9 ps and then to 100 K, and relaxed it. r²SCAN at 500 eV (PAW, Γ point, dipole correction) then relaxed it for up to 12 steps, towards 0.12 eV/Å. Atoms tagged 0 stayed where the potentials put them, and those tagged 2 moved as one body. The undoped stacks' and crystalline oxides' values were calculated beforehand in the DFT code, with the same PAW files. A threshold shift is the vacuum step of a blank, which is the same stack with a layer of HfO₂, less this stack's.", "check_against_measurements": "This method missed its check: for six elements, differences between mean shifts were 0.32 V off, where 0.25 was allowed and predicting no change gives 0.44. That supports a large change's direction, and not its size. The other quantities are unchecked. No measured shift was compared for Ce. No measured shift was compared for Zr.", "limits": "There is no silicon channel, gate metal or fixed charge, and the layer was put at the interface by hand. The potentials have no explicit long-range electrostatics. PET-MAD's energies favour large dipoles more than r²SCAN's do, so it probably exaggerates differences between layers. The slab's free faces can set its gap. The melt's height is fixed by an assumed volume for each oxide, which the added thickness mostly repeats.", "note": "This is one small glass. Its step scatters from glass to glass by 0.6 to 1.2 V, depending on the layer, so only the mean of many is a prediction. A state's shares are as the DFT code divides it among the atoms, and another division would give other shares.", "zero_of_the_shifts": "The blank only adds HfO₂ to HfO₂, which should shift nothing, yet its vacuum step lies 0.26 ± 0.05 V from that of the stack with no layer, for an unknown cause. So the zero of these shifts is unsure by about that much, and those from the blank were mostly more negative than the measured ones.", "threshold_shift_of_all_cells_V": {"mean": -0.404, "standard_error": 0.06, "cells": 124, "mean_from_the_stack_with_no_layer": -0.144}, "r2SCAN": {"vacuum_step_hafnia_less_silica_eV": -1.089, "slab_gap_eV": 1.768, "highest_filled_state_shares": {"O": 0.95, "Si": 0.0, "Hf": 0.05, "Ce": 0.0, "Zr": 0.0}, "lowest_empty_state_shares": {"O": 0.03, "Si": 0.0, "Hf": 0.0, "Ce": 0.97, "Zr": 0.0}, "threshold_shift_V": -0.412, "largest_force_left_eV_per_angstrom": 0.111, "dopants": {"Ce": {"effective_coordination_number": 4.69, "oxygen_bond_angstrom": 2.196, "share_of_its_oxygens_on_Si": 0.33, "share_of_its_oxygens_on_Hf": 0.33}, "Zr": {"effective_coordination_number": 5.6, "oxygen_bond_angstrom": 2.091, "share_of_its_oxygens_on_Si": 0.47, "share_of_its_oxygens_on_Hf": 0.18}}, "Si_O_Si_bridges": 43, "oxygens_on_one_Si": 10, "O_O_bonds": 0}, "structure_from_the_learned_potentials": {"cell_angstrom": [10.5, 10.5, 30.0], "elements": "O Si O O O O Si O O O Si O O O Si O O Si O Si O Si O O O Si O Si Si O Si Si O O O O Si O O O O O Si O O O O O Si Si Si Si O O O O O O O O Si O O Si Si Si O O Si O Si O O Hf O Hf Hf Hf Hf O Hf O Hf Hf O O Hf O Hf O Hf O Hf O O Hf O O O Hf O Hf O O O O O O O O O O Hf O O O O O O O O O O O Hf Hf Hf O Hf O O Hf O O O O Hf O Hf O Hf O O O O Ce Zr Zr O O Zr O Ce O O O O O O O Zr Ce O O O O Ce O", "tags": "010100001001101001000101011101000010001111011110110101011011111010010011112211221221121212112222111112212221122121222111122212211112121112222121111111111111111111111111", "positions_angstrom": [[2.121, 7.28, 5.485], [6.564, 8.675, 10.176], [10.264, 1.556, 8.22], [0.61, 3.191, 15.858], [2.691, 8.242, 7.974], [8.355, 8.876, 7.039], [4.831, 10.38, 6.368], [0.05, 10.174, 6.259], [6.017, 3.357, 13.177], [6.27, 8.581, 8.607], [0.687, 0.964, 6.996], [1.722, 9.924, 11.511], [2.406, 2.017, 12.313], [10.127, 7.461, 5.856], [1.387, 8.664, 12.499], [0.096, 8.623, 8.272], [5.405, 4.219, 6.635], [5.155, 6.048, 10.402], [1.073, 3.748, 7.825], [0.381, 2.865, 8.979], [3.674, 9.359, 5.79], [9.04, 3.068, 11.281], [3.021, 3.514, 5.962], [8.111, 8.275, 10.55], [0.8, 4.905, 5.501], [6.213, 2.208, 14.27], [7.147, 5.451, 14.079], [10.449, 4.68, 16.033], [0.868, 6.426, 6.068], [3.613, 5.758, 10.703], [1.425, 3.586, 6.249], [3.498, 0.993, 8.591], [4.831, 1.484, 5.894], [4.603, 10.494, 7.961], [6.4, 10.175, 10.819], [6.742, 6.724, 6.878], [9.913, 8.779, 6.809], [4.023, 2.496, 8.193], [3.458, 0.795, 10.157], [2.238, 7.261, 12.411], [10.381, 2.716, 12.141], [8.006, 1.802, 11.198], [6.857, 8.356, 7.121], [5.475, 7.616, 10.728], [3.847, 8.544, 15.985], [1.524, 2.659, 10.078], [6.042, 5.257, 11.47], [1.055, 6.288, 7.687], [2.165, 6.15, 11.23], [6.873, 4.666, 12.723], [1.317, 7.613, 8.577], [8.791, 8.469, 12.021], [0.813, 2.128, 5.846], [8.065, 7.536, 13.059], [2.126, 0.716, 7.739], [0.804, 5.439, 17.201], [2.461, 0.709, 15.55], [6.137, 9.443, 6.125], [9.586, 3.473, 9.79], [1.383, 7.005, 10.072], [2.876, 0.574, 11.632], [10.374, 8.272, 12.095], [1.555, 4.717, 11.748], [5.452, 5.758, 7.248], [7.299, 0.522, 11.863], [3.242, 7.932, 6.457], [4.287, 6.706, 6.641], [4.013, 10.453, 12.559], [4.372, 2.923, 6.65], [5.309, 5.519, 8.855], [1.381, 3.092, 11.645], [8.296, 4.263, 12.029], [4.283, 1.922, 20.681], [7.838, 5.762, 19.258], [2.57, 3.339, 22.494], [4.32, 4.754, 22.98], [4.356, 5.693, 19.101], [9.477, 3.047, 20.337], [4.32, 10.001, 22.993], [6.074, 5.866, 22.7], [6.076, 8.337, 20.435], [9.569, 3.336, 22.498], [0.82, 4.751, 22.98], [2.545, 8.266, 20.41], [0.943, 4.471, 20.775], [2.57, 0.614, 22.697], [9.542, 8.42, 20.403], [4.319, 8.627, 24.465], [0.97, 0.357, 19.035], [7.816, 3.378, 24.453], [4.344, 0.465, 19.277], [9.038, 2.063, 18.495], [9.571, 2.085, 24.082], [2.569, 8.588, 22.51], [4.317, 3.382, 24.451], [0.821, 9.999, 22.993], [2.937, 4.579, 15.571], [10.413, 5.8, 14.855], [0.765, 1.974, 20.237], [0.658, 5.818, 19.222], [5.935, 9.568, 18.724], [7.822, 4.751, 22.983], [0.82, 6.186, 24.511], [7.708, 9.724, 20.758], [4.321, 0.942, 24.51], [6.067, 3.341, 22.496], [6.068, 8.589, 22.51], [9.512, 4.542, 19.036], [7.79, 4.464, 20.866], [0.821, 0.941, 24.512], [0.823, 3.38, 24.451], [1.698, 9.14, 14.009], [2.57, 7.332, 24.089], [4.293, 4.454, 20.834], [7.826, 6.185, 24.514], [9.57, 0.608, 22.702], [6.072, 0.614, 22.7], [2.661, 9.654, 18.93], [6.15, 6.968, 18.88], [7.613, 6.91, 16.545], [0.882, 9.727, 20.856], [9.572, 5.864, 22.696], [9.568, 8.585, 22.509], [4.32, 6.187, 24.509], [6.064, 3.061, 20.365], [7.819, 9.999, 22.995], [6.071, 2.089, 24.081], [0.775, 7.247, 20.684], [2.609, 3.101, 20.29], [7.792, 1.906, 20.604], [1.126, 8.388, 16.762], [2.571, 2.09, 24.079], [4.38, 9.719, 20.88], [2.569, 5.866, 22.695], [2.77, 1.645, 18.61], [0.427, 0.812, 17.168], [7.758, 0.492, 18.978], [7.821, 0.94, 24.515], [9.572, 7.332, 24.089], [0.82, 8.627, 24.465], [6.072, 7.334, 24.091], [4.31, 7.19, 20.558], [7.816, 8.626, 24.467], [8.936, 4.217, 16.353], [6.52, 0.849, 13.275], [5.836, 7.946, 16.845], [0.649, 9.97, 15.606], [9.269, 2.132, 16.45], [9.789, 0.833, 14.865], [6.204, 9.328, 15.135], [8.007, 10.271, 14.933], [7.807, 7.181, 20.723], [4.105, 10.235, 14.633], [2.473, 6.821, 18.83], [9.597, 9.91, 19.045], [9.505, 7.02, 18.889], [5.975, 1.625, 18.812], [6.113, 4.476, 18.917], [4.876, 1.89, 15.118], [8.004, 0.268, 16.899], [8.571, 6.687, 14.816], [2.842, 2.854, 16.394], [2.898, 4.224, 18.654], [9.313, 8.763, 15.115], [4.412, 6.267, 17.105], [8.456, 10.033, 12.487], [2.419, 6.867, 16.323], [7.547, 2.119, 15.152]]}, "structure_after_r2SCAN": {"cell_angstrom": [10.5, 10.5, 30.0], "elements": "O Si O O O O Si O O O Si O O O Si O O Si O Si O Si O O O Si O Si Si O Si Si O O O O Si O O O O O Si O O O O O Si Si Si Si O O O O O O O O Si O O Si Si Si O O Si O Si O O Hf O Hf Hf Hf Hf O Hf O Hf Hf O O Hf O Hf O Hf O Hf O O Hf O O O Hf O Hf O O O O O O O O O O Hf O O O O O O O O O O O Hf Hf Hf O Hf O O Hf O O O O Hf O Hf O Hf O O O O Ce Zr Zr O O Zr O Ce O O O O O O O Zr Ce O O O O Ce O", "tags": "010100001001101001000101011101000010001111011110110101011011111010010011112211221221121212112222111112212221122121222111122212211112121112222121111111111111111111111111", "positions_angstrom": [[2.121, 7.28, 5.485], [6.593, 8.635, 10.173], [10.264, 1.556, 8.22], [0.42, 2.997, 16.041], [2.691, 8.242, 7.974], [8.355, 8.876, 7.039], [4.831, 10.38, 6.368], [0.05, 10.174, 6.259], [6.007, 3.232, 13.242], [6.27, 8.581, 8.607], [0.687, 0.964, 6.996], [1.68, 9.908, 11.501], [2.4, 1.991, 12.308], [10.127, 7.461, 5.856], [1.346, 8.655, 12.496], [0.096, 8.623, 8.272], [5.405, 4.219, 6.635], [5.155, 6.0, 10.41], [1.073, 3.748, 7.825], [0.381, 2.865, 8.979], [3.674, 9.359, 5.79], [9.034, 3.03, 11.288], [3.021, 3.514, 5.962], [8.15, 8.258, 10.515], [0.8, 4.905, 5.501], [6.104, 2.05, 14.317], [7.055, 5.399, 14.049], [10.219, 4.479, 16.217], [0.868, 6.426, 6.068], [3.597, 5.793, 10.689], [1.425, 3.586, 6.249], [3.498, 0.993, 8.591], [4.831, 1.484, 5.894], [4.603, 10.494, 7.961], [6.41, 10.126, 10.835], [6.742, 6.724, 6.878], [9.913, 8.779, 6.809], [4.023, 2.496, 8.193], [3.438, 0.771, 10.158], [2.226, 7.269, 12.416], [10.383, 2.701, 12.141], [8.011, 1.753, 11.221], [6.857, 8.356, 7.121], [5.555, 7.542, 10.754], [3.73, 8.27, 16.003], [1.523, 2.659, 10.076], [5.96, 5.102, 11.464], [1.055, 6.288, 7.687], [2.152, 6.155, 11.23], [6.809, 4.553, 12.724], [1.317, 7.613, 8.577], [8.774, 8.43, 12.015], [0.813, 2.128, 5.846], [7.979, 7.509, 13.019], [2.126, 0.716, 7.739], [0.6, 5.245, 17.353], [2.367, 0.516, 15.73], [6.137, 9.443, 6.125], [9.579, 3.457, 9.802], [1.366, 7.006, 10.073], [2.86, 0.54, 11.639], [10.349, 8.19, 12.122], [1.562, 4.709, 11.753], [5.452, 5.758, 7.248], [7.317, 0.465, 11.884], [3.242, 7.932, 6.457], [4.287, 6.706, 6.641], [3.961, 10.387, 12.592], [4.372, 2.923, 6.65], [5.309, 5.519, 8.855], [1.384, 3.08, 11.644], [8.253, 4.199, 12.047], [4.138, 1.594, 20.873], [7.711, 5.44, 19.476], [2.433, 2.981, 22.665], [4.183, 4.395, 23.15], [4.239, 5.391, 19.256], [9.338, 2.71, 20.528], [4.183, 9.642, 23.164], [5.937, 5.507, 22.87], [5.954, 8.014, 20.586], [9.432, 2.977, 22.669], [0.683, 4.393, 23.15], [2.404, 7.962, 20.57], [0.831, 4.138, 20.959], [2.433, 0.255, 22.868], [9.409, 8.097, 20.566], [4.182, 8.268, 24.636], [0.826, 0.054, 19.176], [7.679, 3.02, 24.623], [4.196, 0.169, 19.467], [8.902, 1.758, 18.689], [9.434, 1.726, 24.252], [2.432, 8.229, 22.68], [4.18, 3.023, 24.621], [0.684, 9.641, 23.164], [2.767, 4.354, 15.753], [10.173, 5.544, 14.99], [0.626, 1.645, 20.397], [0.54, 5.492, 19.41], [5.78, 9.274, 18.864], [7.685, 4.393, 23.154], [0.683, 5.827, 24.681], [7.569, 9.384, 20.9], [4.184, 0.584, 24.681], [5.93, 2.983, 22.666], [5.931, 8.23, 22.681], [9.398, 4.227, 19.258], [7.638, 4.105, 21.041], [0.684, 0.583, 24.682], [0.686, 3.022, 24.621], [1.596, 9.167, 14.005], [2.433, 6.974, 24.26], [4.152, 4.127, 20.983], [7.689, 5.827, 24.684], [9.433, 0.25, 22.873], [5.935, 0.255, 22.87], [2.521, 9.36, 19.085], [6.09, 6.685, 18.989], [7.46, 6.861, 16.459], [0.745, 9.395, 20.999], [9.434, 5.505, 22.866], [9.431, 8.226, 22.679], [4.183, 5.828, 24.68], [5.924, 2.734, 20.544], [7.682, 9.64, 23.166], [5.934, 1.731, 24.251], [0.645, 6.912, 20.862], [2.466, 2.795, 20.464], [7.65, 1.557, 20.781], [0.974, 8.198, 16.764], [2.434, 1.732, 24.25], [4.242, 9.38, 21.039], [2.432, 5.507, 22.865], [2.637, 1.369, 18.78], [0.291, 0.571, 17.313], [7.626, 0.186, 19.135], [7.684, 0.582, 24.686], [9.435, 6.973, 24.26], [0.683, 8.268, 24.636], [5.935, 6.976, 24.262], [4.188, 6.866, 20.679], [7.678, 8.267, 24.637], [8.746, 3.974, 16.634], [6.53, 0.74, 13.304], [5.695, 7.758, 16.972], [0.518, 9.821, 15.681], [9.09, 1.913, 16.653], [9.632, 0.706, 15.018], [6.02, 9.269, 15.27], [7.855, 10.149, 15.019], [7.668, 6.838, 20.932], [3.957, 10.022, 14.672], [2.314, 6.566, 18.967], [9.457, 9.601, 19.199], [9.362, 6.702, 19.07], [5.83, 1.325, 18.991], [5.97, 4.177, 19.101], [4.714, 1.692, 15.065], [7.863, 0.042, 17.026], [8.473, 6.632, 14.779], [2.627, 2.61, 16.55], [2.7, 3.98, 18.829], [9.208, 8.656, 15.121], [4.281, 6.055, 17.287], [8.485, 9.99, 12.488], [2.289, 6.622, 16.534], [7.359, 1.925, 15.315]]}, "run_times": ["melt and quench of 2 cells with the learned potential PET-MAD, 64 runs (168 atoms): 3,961 to 6,236 s each on 4 vCPUs (AMD EPYC, Intel Xeon).", "r²SCAN relaxation, 126 runs (168 atoms): 419 to 7,261 s each on 16 vCPUs (AMD EPYC, Intel Xeon).", "HSE06 single point, 4 runs (168 atoms): 572 to 2,660 s each on 16 vCPUs (AMD EPYC, Intel Xeon).", "r²SCAN relaxation, with no result as it passed its time limit: 21,604 s on 16 vCPUs (AMD EPYC)."]}